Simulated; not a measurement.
{"formula": "KZrS2", "space_group": "R-3m", "property": "Bader charges", "method": {"name": "r²SCAN, with Bader's analysis of the density", "program": "our DFT code", "known_error": "In our tests on over 100 crystals, our DFT code's and VASP's mean charges of an element differed by 0.01 e in the median, and by about 0.3 e at most, in perchlorates, where our DFT code's match a calculation with all the electrons."}, "notes": ["A Bader charge is not an oxidation state: in a salt it's usually smaller, and in an alloy it also counts how the atoms share the space.", "Our own script averages the atoms' charges, and gives any maximum of the density on a bond between two like atoms of a non-metal or metalloid to those atoms.", "Electrons between the atoms, as in an electride, count as an atom's unless the density has a maximum there."], "values": {"mean_charges_e": {"K": 0.79, "Zr": 1.97, "S": -1.38}, "mean_basin_volumes_Å3": {"K": 19.7, "Zr": 13.7, "S": 28.3}}, "structure": {"cell": {"a": 3.743, "c": 22.251}, "sites": [["K", "3a", 0, 0, 0], ["Zr", "3b", 0, 0, 0.5], ["S", "6c", 0, 0, 0.2339]], "relaxed_in": "r²SCAN", "starting_structure": "a calculated one from the Materials Project"}, "ground_state": {"method": "r²SCAN", "program": "our DFT code", "energy_above_hull_meV_per_atom": 2, "magnetic_order": "none"}, "run_times": {"this_property": ["Our DFT code, r²SCAN single point with Bader charges (4 atoms, 2,700 k-points): 16 s on 4 vCPUs (AMD EPYC)."]}}